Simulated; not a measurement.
{"formula": "BiInO3", "space_group": "R3c", "property": "relaxed structure and formation energy", "method": {"name": "r²SCAN", "program": "dft", "known_error": "On oxides and halides in our tests, it missed measured formation enthalpies by 0.07 eV per atom and volumes by 1% on average. Its competing phases and elements may have used any of our builds. Put on one zero, their energies agreed within 0.13 meV per atom in nine of ten, but about one magnetic run in fifty ended in another state."}, "notes": ["A learned potential took the relaxation's first steps, and DFT finished it. No distortion of lower symmetry was looked for, except any that an order of spins or orbitals brings, so the crystal may be unstable against one.", "The values with spin–orbit coupling rest on a further run, with no atom moved. All the others leave it out. In our tests on four compounds of Pb, formation energies lay 0.12 eV per atom below measured enthalpies on average without the coupling, and 0.03 below with it.", "The hull is built from a list of measured and predicted phases of these elements, in the same method. Most of those were relaxed by a learned potential and then loosely by DFT, which in a few left the potential's cell as it was.", "Without spin–orbit coupling, which lowers free atoms of Tl, Pb, Bi and Po, the cohesive energy is too high.", "The formation energy is relative to rhombohedral Bi, tetragonal In and O₂ molecules.", "With spin–orbit coupling a gap in r²SCAN is usually too narrow, so it needn't be nearer the real one than the gap without."], "structure": {"cell": {"a": 5.862, "c": 14.612}, "sites": [["Bi", "6a", 0, 0, 0], ["In", "6a", 0, 0, 0.2165], ["O", "18b", 0.0931, 0.3679, 0.2753]], "relaxed_in": "r²SCAN", "before_relaxation": {"source": "a calculated one from the Alexandria database", "space_group": "R3c", "cell": {"a": 5.898, "c": 14.892}, "sites": [["Bi", "6a", 0, 0, 0], ["In", "6a", 0, 0, 0.2165], ["O", "18b", 0.0824, 0.3668, 0.2765]]}}, "values": {"formation_energy_eV_per_atom": -1.536, "energy_above_hull_meV_per_atom": 31, "cohesive_energy_eV_per_atom": 4.18, "band_gap_eV": 3.54, "gap_is_direct": false, "least_direct_gap_eV": 3.73, "density_g_per_cm3": 8.52, "volume_Å3_per_atom": 14.5, "magnetic_order": "none", "formation_energy_with_spin_orbit_eV_per_atom": -1.443, "band_gap_with_spin_orbit_eV": 3.11, "least_direct_gap_with_spin_orbit_eV": 3.3, "dimensions_of_bonding": 3, "is_polar": true, "nearest_neighbours_Å": {"In–O": 2.12, "Bi–O": 2.26}, "neighbours": {"Bi": "6 O (3 at 2.26 and 3 at 2.55 Å)", "In": "6 O (3 at 2.12 and 3 at 2.25 Å) [InO₆ octahedron, angles 76 to 105°]", "O": "2 In at 2.12 and 2.25 Å and 2 Bi at 2.26 and 2.55 Å"}, "shortest_distances_of_other_pairs_Å": {"Bi–In": 3.16}, "lowest_mixture_of_other_formulas": [{"formula": "Bi2O3", "space_group": "P2_1/c", "share_of_atoms": 0.5, "formation_energy_eV_per_atom": -1.284, "structure_is_from": "the Materials Project"}, {"formula": "In2O3", "space_group": "Ia-3", "share_of_atoms": 0.5, "formation_energy_eV_per_atom": -1.851, "structure_is_from": "the Materials Project"}], "energy_above_that_mixture_meV_per_atom": 31}, "measured": ["Measured on InBiO3 (Pna21): volume 13.99 Å³/atom (diffraction)."], "notes_on_the_results": {"notes": ["Through its 6 O, Bi shares a face with 1 In, edges with 3 In, and corners with 6 Bi (Bi–O–Bi 120°) and 3 In. Through its 6 O, In shares a face with 1 Bi, edges with 3 Bi, and corners with 3 Bi and 6 In (In–O–In 145°).", "Another structure of this formula, one from the Materials Project in space group Pna2_1, lies 2 meV per atom below the crystal, which counts as a tie, and its volume is about 3% smaller.", "No moments survive from a start with parallel spins.", "The band gap is indirect, from a point near k = (0.1, 0.14, 1.38) to the zone-boundary point k = (0, 0.5, 1). The least direct gap lies at the zone-boundary point k = (0, 0.5, 1). Here k is in the reciprocal axes of the conventional cell.", "Without spin–orbit coupling, a wide gap in r²SCAN of an oxide of Bi is typically within about 10% of the measured edge of absorption."]}, "run_times": {"relaxation_and_ground_state": ["The learned potential PET-MAD, first guess at the structure, which DFT may not use (10 atoms): 12 s on 4 vCPUs (AMD EPYC).", "r²SCAN single point, 3 runs (10 atoms): from 5 s (50 k-points) to 13 s (320 k-points) on 4 vCPUs (AMD EPYC), summing to 31 s.", "r²SCAN relaxation (10 atoms, 4×4×4 k-mesh, 7 steps): 13 s on 4 vCPUs (AMD EPYC).", "r²SCAN single point with band energies, 3 runs (10 atoms, 4×4×4 k-mesh): from 7 s (bands at 15 k-points) to 11 s (bands at 61 k-points) on 4 vCPUs (AMD EPYC), summing to 27 s.", "r²SCAN+SOC single point with band energies (10 atoms, 50 k-points, bands at 11 k-points): 14 s on 4 vCPUs (AMD EPYC).", "r²SCAN+SOC single point with band energies (10 atoms, 50 k-points, with a search for the band edges over many further k-points): 14 s on 16 vCPUs (AMD EPYC).", "Together these used 10 vCPU-minutes."]}}